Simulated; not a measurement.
{"formula": "Sc6RhAu5", "space_group": "Cmmm", "property": "orbital make-up of the electronic states", "method": {"name": "r²SCAN, with Löwdin's projections of the states", "program": "our DFT code", "known_error": "In our tests on 61 crystals, our DFT code and VASP agreed within 0.05 eV on a centre and 1 point on a share nine times in ten, but another choice of orbitals often changes a share by 10 to 60% of itself, and typically moves a centre by 0.1 eV, or by 0.3 for an early metal's d and 0.7 for a metal's p."}, "notes": ["Our DFT code projects the states on free atoms' orbitals, made orthogonal by Löwdin's method, and our own script averages over energy, so counts and shares are approximate.", "A shell's centre is the mean energy of the middle 80% of its filled states, over all its element's atoms, and its marks are the means around their 10% and 90% points. Its count includes its share of the bonds, so a formally empty shell has one too.", "Energies are from the Fermi level, and states are counted down to −12 eV, or −17 for Sc 3d. A shell may have gaps between its marks, so its centre is a mean and needn't be a level. Weight in a distant band can pull a mark far out, and the centre too.", "Densities of states are of both spins, and are converged to about 5%, except beside narrow peaks and in dips. Those at the Fermi level are averaged over about 0.1 eV, so beside a steep edge they take in its tail.", "The rest of the states lies in shells that aren't named, such as most elements' outer s, or in no orbital, as between the atoms. Most metals' empty p shells aren't projected on, so their neighbours' counts and shares take in part of that weight.", "The d shell of Sc is wide enough to take in part of the neighbours' states, so its weight in the filled states and at the Fermi level can be too high.", "These states are calculated without spin–orbit coupling, which would split Au 5d."], "values": {"filled_shells": {"Sc 3d": {"electrons_per_atom": 1.8, "centre_eV": -2.47, "lower_mark_eV": -5.7, "upper_mark_eV": -0.3}, "Rh 4d": {"electrons_per_atom": 8.5, "centre_eV": -2.51, "lower_mark_eV": -3.7, "upper_mark_eV": -1.5}, "Au 5d": {"electrons_per_atom": 9.6, "centre_eV": -5.28, "lower_mark_eV": -6.0, "upper_mark_eV": -4.1}}, "states_at_the_fermi_level_per_eV_per_atom": 0.6, "mean_states_per_eV_per_atom_in_ranges_from_the_fermi_level": {"−1.5 to 0 eV": 0.54, "−0.3 to 0 eV": 0.62, "0 to 0.3 eV": 0.61, "0 to 1.5 eV": 1.09}, "shares_at_the_fermi_level_percent": {"Sc 3d": 58, "Au 5d": 7, "Rh 4d": 5, "the rest": 31}, "states_at_the_fermi_level_per_eV_per_atom_of_its_element": {"Sc 3d": 0.69, "Rh 4d": 0.33, "Au 5d": 0.095}}, "structure": {"cell": {"a": 4.753, "b": 14.306, "c": 6.687}, "sites": [["Sc", "4k", 0, 0, 0.2472], ["Sc", "8n", 0, 0.3362, 0.2438], ["Rh", "2b", 0.5, 0, 0], ["Au", "2c", 0.5, 0, 0.5], ["Au", "4i", 0, 0.1578, 0], ["Au", "4j", 0, 0.1712, 0.5]], "relaxed_in": "r²SCAN", "starting_structure": "a calculated one from the Alexandria database"}, "ground_state": {"method": "r²SCAN", "program": "our DFT code", "energy_above_hull_meV_per_atom": 24, "magnetic_order": "none"}, "notes_on_the_results": {"notes": ["Within 1.5 eV of the Fermi level the density of states, per eV and atom and averaged over about 0.1 eV, is highest (1.49) at +1.25 eV. Within 1.5 eV of the Fermi level it is lowest (0.34) at the lower end of that range."]}, "run_times": {"this_property": ["Our DFT code, r²SCAN single point with density of states (12 atoms, 384 k-points, 2,250-point k-mesh for the density of states): 58 s on 16 vCPUs (AMD EPYC)."]}}